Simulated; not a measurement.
{"formula": "Sr2ZnSn2OS6", "space_group": "P-42_1m", "property": "relaxed structure and ground state", "method": {"name": "r²SCAN", "program": "dft", "spin_orbit_shift_from": {"band gap": "r²SCAN+SOC", "formation energy": "r²SCAN+SOC"}, "in_general": "The crystal is relaxed with density functional theory in a plane-wave PAW code, using r²SCAN, a meta-GGA functional, with spin. DFT starts from a learned potential's guess (PET-MAD or PET-OMat) where that lies near the starting structure, and from the starting structure too where the guess goes far. A few collinear magnetic orders are tried wherever a moment survives, and the relaxation keeps the starting symmetry unless such an order lowers it. All this is at 0 K, for perfectly ordered crystals, without zero-point energy, spin–orbit coupling, a Hubbard U or long-range dispersion forces."}, "values": {"volume_Å3_per_atom": 24.97, "density_g_per_cm3": 3.8, "formation_energy_eV_per_atom": -1.413, "cohesive_energy_eV_per_atom": 4.09, "band_gap_eV": 2.47, "least_direct_gap_eV": 2.51, "formation_energy_with_spin_orbit_eV_per_atom": -1.411, "band_gap_with_spin_orbit_eV": 2.48, "magnetic_order": "none"}, "structure": {"cell": {"a": 9.702, "c": 6.367}, "sites": [["Sr", "4e", 0.1569, 0.6569, 0.4906], ["Zn", "2a", 0, 0, 0], ["Sn", "4e", 0.3669, 0.8669, 0.931], ["O", "2c", 0, 0.5, 0.2094], ["S", "4e", 0.3662, 0.8662, 0.2978], ["S", "8f", 0.0631, 0.1635, 0.2489]], "relaxed_in": "r²SCAN", "starting_structure": "a measured one from the Crystallography Open Database", "before_relaxation": {"space_group": "P-42_1m", "cell": {"a": 9.664, "c": 6.33}, "sites": [["Sr", "4e", 0.1571, 0.6571, 0.4916], ["Zn", "2a", 0, 0, 0], ["Sn", "4e", 0.3664, 0.8664, 0.9294], ["O", "2c", 0, 0.5, 0.2106], ["S", "4e", 0.366, 0.866, 0.296], ["S", "8f", 0.0637, 0.1642, 0.2521]]}}, "measured": ["The calculation began from the structure of COD 1566786 (Cheng et al., Chemical Science, 2022, doi:10.1039/D2SC00099G)."], "notes_on_the_results": {"notes": ["Relaxed Sr₂ZnSn₂OS₆: space group P-42_1m, 24 atoms in the primitive cell, 24.97 Å³ per atom, 3.80 g/cm³", "Neighbours: Sr has 1 O at 2.80 Å and 7 S at 3.12 to 3.18 Å. Zn has 4 S at 2.32 Å [ZnS₄ tetrahedron, angles 94 to 118°]. Sn has 1 O at 2.03 Å and 3 S (1 at 2.34 and 2 at 2.38 Å) [SnOS₃ tetrahedron, angles 98 to 119°]. O has 2 Sn at 2.03 Å (128° apart) and 2 Sr at 2.80 Å. S1 has 1 Sn at 2.34 Å and 3 Sr (1 at 3.12 and 2 at 3.13 Å). S2 has 1 Zn at 2.32 Å, 1 Sn at 2.38 Å (Zn–S–Sn 108°) and 2 Sr at 3.16 and 3.18 Å. The shortest Sn–Sn distance is 3.65 Å, Zn–Sn 3.81 Å and Sr–Sn 3.90 Å.", "Formation energy: −1.413 eV per atom, from fcc Sr (space group Fm-3m, ferromagnetic in r²SCAN, unlike the real metal; the moments lower it by about 8 meV per atom), hcp Zn (space group P6_3/mmc), grey Sn (space group Fd-3m), O₂ molecules and orthorhombic S₈ (space group Fddd).", "Magnetism: no moments survive from a start with parallel spins.", "Band gap (r²SCAN): 2.47 eV, indirect, from M to Γ. The least direct gap is 2.51 eV, at Γ.", "Band gap in r²SCAN, with spin–orbit coupling: 2.48 eV, against 2.47 eV without it. With it the least direct gap is 2.49 eV.", "In r²SCAN the coupling raises the formation energy by 0.002 eV per atom, to −1.411."]}, "run_times": {"this_calculation": ["The learned potential PET-MAD, first guess at the structure, which DFT may not use (24 atoms): 14 s on 4 vCPUs (AMD EPYC).", "r²SCAN single point, 3 runs (24 atoms): from 17 s (12 k-points) to 39 s (72 k-points) on 4 vCPUs (AMD EPYC), summing to 85 s.", "r²SCAN relaxation (24 atoms, 16 k-points, 5 steps): 39 s on 4 vCPUs (Intel Xeon).", "r²SCAN single point with band energies (24 atoms, 16 k-points, bands at 37 k-points): 17 s on 16 vCPUs (AMD EPYC).", "r²SCAN single point with band energies (24 atoms, 16 k-points, bands at 13 k-points): 46 s on 4 vCPUs (AMD EPYC).", "r²SCAN+SOC single point with band energies (24 atoms, 12 k-points, bands at 11 k-points): 27 s on 16 vCPUs (AMD EPYC).", "Together these used 24 vCPU-minutes."]}}